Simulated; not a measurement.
{"formula": "Cs3Y2I9", "space_group": "P6_3/mmc", "property": "phonon spectrum", "method": {"name": "harmonic phonons by finite displacements in r²SCAN+rVV10", "program": "Our DFT code for the forces and phonopy 4.13 for the interpolation, with our own scripts for the force constants and sums", "known_error": "In our tests of r²SCAN, 11 of 136 crystals with a measured structure had an imaginary mode, and in 7 crystals whose lowest mode was at 20i to 73i cm⁻¹, VASP's lay within 9 cm⁻¹ of it."}, "notes": ["The force constants are from frozen waves at 4 distinct wavevectors, on a superlattice that is at least 16 Å across.", "The LO–TO splitting is from Born charges and ε∞ found by perturbation theory in our DFT code with r²SCAN.", "The optical frequencies at Γ are without the shift of the longitudinal modes.", "The zone's boundary is listed only where a wave doubles the cell.", "The dispersion's lines are in the reciprocal axes of the conventional cell, and run from Γ up to the wave that doubles the primitive cell. A point with * is interpolated, which is least sure for the lowest branches, and can make a real mode imaginary. At ζ = 0 the longitudinal modes have their shift for that direction.", "A negative frequency is an imaginary one.", "The values leave out spin–orbit coupling.", "The remaining notes are on the crystal's structure and ground state.", "The gap of a halide in r²SCAN+rVV10 is typically 25 to 35% too narrow, by our tests.", "With spin–orbit coupling a gap in r²SCAN+rVV10 is usually too narrow, so it needn't be nearer the real one than the gap without."], "caution": "Some of these results are doubtful; see the notes after them.", "structure": {"cell": {"a": 8.358, "c": 21.084}, "sites": [["Cs", "2b", 0, 0, 0.25], ["Cs", "4f", "1/3", "2/3", 0.0711], ["Y", "4f", "1/3", "2/3", 0.6549], ["I", "6h", 0.5006, 0.0012, 0.25], ["I", "12k", 0.1614, 0.3228, 0.5831]], "relaxed_in": "r²SCAN+rVV10", "starting_structure": "a measured one from the Crystallography Open Database"}, "values": {"has_imaginary_modes": null, "highest_frequency_cm-1": 204, "optical_frequencies_at_gamma_cm-1": [-4, 9, 9, 11, 11, 15, 15, 18, 21, 25, 25, 26, 29, 29, 30, 31, 32, 32, 33, 33, 35, 35, 36, 36, 36, 38, 38, 38, 39, 40, 40, 40, 40, 40, 40, 49, 49, 50, 50, 57, 57, 58, 60, 61, 61, 63, 63, 65, 65, 68, 68, 68, 70, 70, 70, 81, 81, 82, 82, 85, 86, 97, 97, 98, 98, 113, 118, 122, 123, 171, 171, 172, 174, 174, 183, 183, 187, 187, 192, 200, 201], "highest_longitudinal_frequency_at_gamma_cm-1": 203, "frequencies_at_zone_boundary_cm-1": {"A": [3, 3, 3, 3, 10, 10, 14, 14, 14, 14, 17, 17, 27, 27, 27, 27, 27, 27, 32, 32, 33, 33, 33, 33, 36, 36, 37, 37, 37, 37, 39, 39, 40, 40, 40, 40, 45, 45, 49, 49, 49, 49, 59, 59, 60, 60, 60, 60, 63, 63, 63, 63, 69, 69, 69, 69, 70, 70, 81, 81, 81, 81, 85, 85, 98, 98, 98, 98, 117, 117, 123, 123, 172, 172, 172, 172, 186, 186, 186, 186, 191, 191, 201, 201], "M": [11, 14, 16, 22, 22, 22, 24, 27, 28, 29, 29, 30, 30, 31, 32, 33, 34, 34, 36, 36, 36, 37, 37, 39, 39, 39, 39, 40, 40, 41, 41, 42, 44, 45, 46, 47, 48, 48, 50, 50, 51, 51, 51, 53, 54, 54, 56, 59, 59, 60, 61, 62, 65, 66, 66, 68, 69, 70, 79, 79, 82, 82, 84, 85, 97, 98, 107, 108, 110, 111, 118, 118, 166, 170, 170, 174, 176, 183, 185, 187, 189, 190, 194, 204], "L": [14, 14, 17, 17, 23, 23, 25, 25, 28, 28, 30, 30, 32, 32, 33, 33, 34, 34, 35, 35, 36, 36, 37, 37, 38, 38, 39, 39, 41, 41, 43, 43, 46, 46, 46, 46, 46, 46, 49, 49, 50, 50, 53, 53, 55, 55, 58, 58, 59, 59, 61, 61, 66, 66, 67, 67, 70, 70, 79, 79, 82, 82, 84, 84, 98, 98, 107, 107, 111, 111, 118, 118, 168, 168, 172, 172, 179, 179, 185, 185, 189, 189, 200, 200]}, "dispersion_cm-1": {"(ζ, 0, 0)": {"ζ = 0": [-4, 0, 0, 0, 9, 9, 11, 11, 15, 15, 18, 21, 25, 25, 26, 29, 29, 31, 31, 32, 32, 33, 33, 35, 35, 36, 36, 36, 38, 38, 39, 40, 40, 40, 40, 40, 40, 48, 49, 49, 50, 50, 57, 58, 58, 60, 61, 61, 63, 63, 65, 65, 68, 68, 68, 70, 70, 71, 81, 81, 82, 82, 85, 86, 97, 97, 99, 99, 113, 118, 122, 123, 171, 171, 172, 174, 174, 183, 183, 187, 192, 200, 201, 203], "ζ = 1/4*": [8, 10, 13, 15, 19, 21, 22, 22, 25, 25, 26, 27, 27, 28, 30, 30, 30, 31, 32, 33, 33, 34, 34, 34, 36, 37, 38, 38, 38, 39, 39, 40, 40, 41, 42, 43, 44, 46, 48, 49, 52, 52, 55, 55, 55, 59, 60, 60, 62, 62, 63, 64, 66, 66, 68, 69, 69, 71, 81, 81, 82, 82, 83, 83, 97, 98, 103, 104, 111, 115, 120, 121, 168, 170, 173, 174, 174, 183, 187, 187, 188, 195, 196, 203], "ζ = 1/2": [11, 14, 16, 22, 22, 22, 24, 27, 28, 29, 29, 30, 30, 31, 32, 33, 34, 34, 36, 36, 36, 37, 37, 39, 39, 39, 39, 40, 40, 41, 41, 42, 44, 45, 46, 47, 48, 48, 50, 50, 51, 51, 51, 53, 54, 54, 56, 59, 59, 60, 61, 62, 65, 66, 66, 68, 69, 70, 79, 79, 82, 82, 84, 85, 97, 98, 107, 108, 110, 111, 118, 118, 166, 170, 170, 174, 176, 183, 185, 187, 189, 190, 194, 204]}, "(ζ, ζ, 0)": {"ζ = 0": [-4, 0, 0, 0, 9, 9, 11, 11, 15, 15, 18, 21, 25, 25, 26, 29, 29, 31, 31, 32, 32, 33, 33, 35, 35, 36, 36, 36, 38, 38, 39, 40, 40, 40, 40, 40, 40, 48, 49, 49, 50, 50, 57, 58, 58, 60, 61, 61, 63, 63, 65, 65, 68, 68, 68, 70, 70, 71, 81, 81, 82, 82, 85, 86, 97, 97, 99, 99, 113, 118, 122, 123, 171, 171, 172, 174, 174, 183, 183, 187, 192, 200, 201, 203], "ζ = 1/3*": [18, 18, 24, 25, 25, 27, 28, 28, 29, 29, 32, 32, 32, 33, 33, 34, 34, 35, 35, 35, 36, 36, 37, 38, 39, 39, 39, 39, 39, 41, 41, 42, 42, 43, 43, 43, 46, 48, 48, 49, 49, 51, 51, 55, 56, 58, 59, 59, 59, 59, 62, 64, 64, 64, 67, 67, 67, 69, 78, 78, 83, 83, 84, 84, 99, 101, 106, 106, 110, 110, 116, 116, 167, 167, 174, 174, 174, 184, 188, 188, 189, 191, 191, 198], "ζ = 1/2": [11, 14, 16, 22, 22, 22, 24, 27, 28, 29, 29, 30, 30, 31, 32, 33, 34, 34, 36, 36, 36, 37, 37, 39, 39, 39, 39, 40, 40, 41, 41, 42, 44, 45, 46, 47, 48, 48, 50, 50, 51, 51, 51, 53, 54, 54, 56, 59, 59, 60, 61, 62, 65, 66, 66, 68, 69, 70, 79, 79, 82, 82, 84, 85, 97, 98, 107, 108, 110, 111, 118, 118, 166, 170, 170, 174, 176, 183, 185, 187, 189, 190, 194, 204]}, "(0, 0, ζ)": {"ζ = 0": [-4, 0, 0, 0, 9, 9, 11, 11, 15, 15, 18, 21, 25, 25, 26, 29, 29, 31, 32, 32, 32, 33, 33, 35, 35, 36, 36, 36, 38, 38, 38, 40, 40, 40, 40, 40, 40, 48, 49, 49, 50, 50, 57, 57, 58, 60, 61, 61, 63, 63, 65, 65, 68, 68, 70, 70, 70, 71, 81, 81, 82, 82, 85, 86, 97, 97, 99, 99, 116, 118, 122, 123, 171, 171, 174, 174, 183, 183, 187, 187, 191, 192, 200, 201], "ζ = 1/4*": [-2, -2, 3, 7, 7, 9, 12, 12, 15, 15, 15, 24, 24, 26, 26, 28, 28, 30, 32, 32, 32, 33, 33, 33, 36, 36, 36, 36, 38, 38, 38, 39, 40, 40, 40, 40, 42, 47, 49, 49, 49, 49, 58, 58, 58, 59, 61, 61, 63, 63, 64, 64, 68, 68, 69, 69, 70, 71, 81, 81, 81, 81, 85, 86, 97, 97, 98, 98, 116, 118, 122, 123, 171, 171, 174, 174, 184, 184, 187, 187, 191, 192, 200, 201], "ζ = 1/2": [3, 3, 3, 3, 10, 10, 14, 14, 14, 14, 17, 17, 27, 27, 27, 27, 27, 27, 32, 32, 33, 33, 33, 33, 36, 36, 37, 37, 37, 37, 39, 39, 40, 40, 40, 40, 45, 45, 49, 49, 49, 49, 59, 59, 60, 60, 60, 60, 63, 63, 63, 63, 69, 69, 69, 69, 70, 70, 81, 81, 81, 81, 85, 85, 98, 98, 98, 98, 117, 117, 123, 123, 172, 172, 172, 172, 186, 186, 186, 186, 191, 191, 201, 201]}}, "density_of_states": {"bin_width_cm-1": 20, "percent_of_modes": [5, 31, 22, 13, 8, 6, 1, 0, 6, 7, 1], "percent_imaginary": "<0.1"}, "mean_frequency_cm-1": null, "zero_point_energy_meV_per_atom": null, "vibrational_entropy_J_per_K_mol_atoms": null, "isochoric_heat_capacity_J_per_K_mol_atoms": null}, "ground_state": {"method": "r²SCAN+rVV10", "program": "our DFT code", "energy_above_hull_meV_per_atom": 1, "magnetic_order": "none"}, "notes_on_the_results": {"notes": ["It isn't settled whether any mode is imaginary. The lowest calculated mode is 4i cm⁻¹ at Γ. That mode's stiffness is within the calculation's noise of zero. It has 100% of its kinetic energy on I, and moves the atoms mostly perpendicular to c. I moves furthest.", "The sums over the modes don't count as values, since they need every mode to be real, which is in doubt. With every imaginary mode taken as a real one of the same size, the sums over the zone give a mean frequency of 71 cm⁻¹, a zero-point energy of 13.2 meV per atom, and at 298 K an entropy of 57.8 and a heat capacity of 24.6 J/(K·mol of atoms). The lowest gap in the spectrum runs from 71 to 78 cm⁻¹.", "The remaining notes are on the crystal's structure and ground state.", "The ground state's band edges weren't searched for again with spin–orbit coupling, so its gap with that may be too wide."]}, "run_times": {"this_property": ["Our DFT code, r²SCAN+rVV10 single point, 45 runs: from 16 s (28 atoms, 24 k-points) to 1.8 min (56 atoms, 12 k-points) on 16 vCPUs, summing to 43 min.", "Our DFT code, r²SCAN DFPT permittivity and Born charges with their ground state (28 atoms, 32 k-points, further k-points of its own for the field's response): 87 s on 16 vCPUs (AMD EPYC).", "phonopy, phonon spectrum and thermal properties from given force constants (28 atoms): 4 s on 4 vCPUs (AMD EPYC).", "phonopy, phonon density of states from given force constants (28 atoms): 2 s on 4 vCPUs (AMD EPYC).", "phonopy, phonon dispersion from given force constants (28 atoms): 2 s on 4 vCPUs (AMD EPYC).", "Together these used 12 vCPU-hours."]}}